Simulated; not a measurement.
{"formula": "Zr2Rh2Al", "space_group": "Immm", "property": "Bader charges", "method": {"name": "r²SCAN, with Bader's analysis of the density", "program": "our DFT code", "known_error": "In our tests on over 100 crystals, our DFT code's and VASP's mean charges of an element differed by 0.01 e in the median, and by about 0.3 e at most, in perchlorates, where our DFT code's match a calculation with all the electrons."}, "notes": ["A Bader charge is not an oxidation state: in a salt it's usually smaller, and in an alloy it also counts how the atoms share the space.", "Our own script averages the atoms' charges, and gives any maximum of the density on a bond between two like atoms of a non-metal or metalloid to those atoms.", "Electrons between the atoms, as in an electride, count as an atom's unless the density has a maximum there."], "values": {"mean_charges_e": {"Zr": 1.55, "Rh": -2.24, "Al": 1.38}, "mean_basin_volumes_Å3": {"Zr": 14.7, "Rh": 24.9, "Al": 9.8}}, "structure": {"cell": {"a": 4.172, "b": 5.533, "c": 7.709}, "sites": [["Zr", "4i", 0, 0, 0.2999], ["Rh", "4g", 0, 0.2607, 0], ["Al", "2b", 0, 0.5, 0.5]], "relaxed_in": "r²SCAN", "starting_structure": "a calculated one from the Alexandria database"}, "ground_state": {"method": "r²SCAN", "program": "our DFT code", "energy_above_hull_meV_per_atom": 47, "magnetic_order": "none"}, "run_times": {"this_property": ["Our DFT code, r²SCAN single point with Bader charges (5 atoms, 1,152 k-points): 18 s on 4 vCPUs (AMD EPYC)."]}}